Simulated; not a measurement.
{"formula": "Ba2Zn3In4Al", "space_group": "P-4m2", "property": "electric field gradients and quadrupole couplings", "method": {"name": "r²SCAN", "program": "dft", "known_error": "In our tests on 74 crystals, 83 quadrupole couplings of various elements lay typically 10% from the measured ones, and within 25% four times in five, though small ones can be far off."}, "notes": ["The gradients are for atoms at rest. Vzz is the tensor's principal value of largest size. A coupling is the size of eQVzz/h, for the isotope's tabulated quadrupole moment Q (Stone, IAEA, INDC(NDS)-0833, 2021). A site's number counts its element's sites in the structure's order.", "Spin–orbit coupling is left out, which can move the gradients at and beside In. In our tests it moved some heavy elements' by next to nothing, and Bi's in Bi₂Se₃ by over half."], "structure": {"cell": {"a": 4.67, "c": 11.765}, "sites": [["Ba", "2g", 0, 0.5, 0.247], ["Zn", "1a", 0, 0, 0], ["Zn", "2g", 0, 0.5, 0.636], ["In", "1c", 0.5, 0.5, 0.5], ["In", "1d", 0, 0, 0.5], ["In", "2g", 0, 0.5, 0.8686], ["Al", "1b", 0.5, 0.5, 0]], "relaxed_in": "r²SCAN", "starting_structure": "a calculated one from the Alexandria database"}, "values": {"sites": {"Ba": {"Vzz_1e21_V_per_m2": 3.82, "asymmetry": 0.4, "isotope": "137Ba", "quadrupole_coupling_size_MHz": 21.8, "highest_NQR_line_MHz": 11.2}, "Zn1": {"Vzz_1e21_V_per_m2": -3.0, "asymmetry": 0.0, "isotope": "67Zn", "quadrupole_coupling_size_MHz": 8.85, "highest_NQR_line_MHz": 2.65}, "Zn2": {"Vzz_1e21_V_per_m2": -0.97, "asymmetry": 0.17, "isotope": "67Zn", "quadrupole_coupling_size_MHz": 2.85, "highest_NQR_line_MHz": 0.85}, "In1": {"Vzz_1e21_V_per_m2": -10.5, "asymmetry": 0.0, "isotope": "115In", "quadrupole_coupling_size_MHz": 195, "highest_NQR_line_MHz": 32.6}, "In2": {"Vzz_1e21_V_per_m2": -9.19, "asymmetry": 0.0, "isotope": "115In", "quadrupole_coupling_size_MHz": 171, "highest_NQR_line_MHz": 28.6}, "In3": {"Vzz_1e21_V_per_m2": 2.2, "asymmetry": 0.46, "isotope": "115In", "quadrupole_coupling_size_MHz": 41.0, "highest_NQR_line_MHz": 6.72}, "Al": {"Vzz_1e21_V_per_m2": -1.7, "asymmetry": 0.0, "Vzz_axis": "along c", "isotope": "27Al", "quadrupole_coupling_size_MHz": 6.02, "highest_NQR_line_MHz": 1.81}}}, "ground_state": {"method": "r²SCAN", "program": "dft", "energy_above_hull_meV_per_atom": 33, "magnetic_order": "none"}, "notes_on_the_results": {"notes": ["By Löwdin's projections, Al's p orbital along the axis of Vzz holds 0.76 electrons, and the two across it 0.72 each on average. These counts move charge from anions to cations, so they compare only between sites with like neighbours, and to about 0.03 electron. In our tests an imbalance of under 0.2 electron followed the gradient poorly.", "At Ba, Zn1, Zn2, In1, In2 and In3, a coarser mesh of k-points may change the gradient by up to a quarter, or by 0.04 × 10²¹ V/m² where it is small."]}, "run_times": {"this_property": ["r²SCAN single point with electric field gradients, 2 runs (10 atoms): 17 s (726 k-points) and 27 s (1,568 k-points) on 16 vCPUs (AMD EPYC).", "r²SCAN single point (10 atoms, 384 k-points): 46 s on 4 vCPUs (AMD EPYC).", "Together these used 15 vCPU-minutes."]}}